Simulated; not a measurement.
{"formula": "BaCa2Se3", "space_group": "P-3m1", "property": "surface energy and band edges", "of": {"face": "(1 0 -1 0)", "termination": "Se (out of CaSe), with Ca (out of CaSe) at 1.25 Å and BaSe at 2.50 Å beneath it as cut"}, "method": {"name": "r²SCAN+rVV10 on a slab, with HSE06 for the band edges that are marked so", "program": "dft", "known_error": "In our tests on ten faces, ionisation energies were on average 0.4 eV off in HSE06 and 0.8 in r²SCAN, and up to 1.1 and 1.7 too low (MgO), and seven faces' affinities 0.3 and 0.4 eV off on average, and up to 0.9 and 1.2; the surface energy is untested."}, "notes": ["The band edges are the crystal's own, and leave out the face's states in the gap.", "The cut isn't flat, but goes round some atoms.", "The cut breaks 8.6 Ba–Se (3.23 Å) and 8.6 Ca–Se (3.00 Å) bonds per nm², for the two new faces together.", "The slab is bare and stoichiometric. A learned potential (PET-OMat) chose its cut and starting positions, from which r²SCAN+rVV10 relaxed it, with its middle held. A reconstruction may have been missed.", "The remaining notes are on the crystal's structure and ground state.", "The gap in r²SCAN+rVV10 is typically 20 to 30% too narrow, by our tests."], "values": {"surface_energy_J_per_m2": 1.04, "ionisation_energy_eV": 6.38, "electron_affinity_eV": 4.21, "ionisation_energy_hse06_eV": 6.69, "electron_affinity_hse06_eV": 4.02, "gap_at_face_eV": 1.29, "filled_surface_states_above_valence_top_eV": 0.89, "tensile_surface_stress_averaged_over_directions_N_per_m": 0.2, "outer_atoms_move_out_from_slab_middle_A": {"Se": -0.14}}, "structure": {"cell": {"a": 4.334, "c": 10.692}, "sites": [["Ba", "1a", 0, 0, 0], ["Ca", "2d", "1/3", "2/3", 0.3449], ["Se", "1b", 0, 0, 0.5], ["Se", "2d", "1/3", "2/3", 0.8091]], "relaxed_in": "r²SCAN+rVV10", "starting_structure": "a calculated one from the Open Quantum Materials Database", "slab": {"atoms": 36, "thickness_A": 22.5, "surface_cell": {"a": 4.33, "b": 10.69, "gamma": 90.0}}}, "ground_state": {"method": "r²SCAN+rVV10", "program": "dft", "energy_above_hull_meV_per_atom": 37, "magnetic_order": "none"}, "notes_on_the_results": {"notes": ["Another cut of this face gives 0.93 J/m²."]}, "run_times": {"this_property": ["The learned potential PET-OMat, first guess at the structure, which DFT may not use (6 atoms): 6 s on 4 vCPUs (AMD EPYC).", "The learned potential PET-OMat, screening and relaxations of candidate slabs, 3 runs (at most 128 atoms): from 33 s (1 face) to 1.8 min (13 faces) on 16 vCPUs (Intel Xeon), summing to 3.2 min.", "r²SCAN+rVV10 relaxation in a fixed cell, 10 runs (cell with vacuum): from 26 s (30 atoms, 8 k-points, 4 steps) to 93 s (72 atoms, 4 k-points, 4 steps) on 16 vCPUs (Intel Xeon), summing to 9.1 min.", "r²SCAN+rVV10 single point, 13 runs (cell with vacuum): from 17 s (48 atoms, 4 k-points) to 74 s (48 atoms, 6 k-points) on 16 vCPUs, summing to 7.3 min.", "r²SCAN+rVV10 single point, 6 runs: from 6 s (6 atoms, 80 k-points) to 33 s (24 atoms, 6 k-points, cell with vacuum) on 4 vCPUs (Intel Xeon), summing to 1.8 min.", "r²SCAN+rVV10 single point with band energies, 5 runs (cell with vacuum): from 58 s (42 atoms, 10 k-points, bands at 21 k-points) to 3.3 min (72 atoms, 6 k-points, bands at 17 k-points) on 16 vCPUs (Intel Xeon), summing to 10 min.", "r²SCAN+rVV10 single point with band energies, 2 runs (6 atoms, bands at 1 k-point): 5 s (50 k-points) and 6 s (81 k-points) on 4 vCPUs (Intel Xeon).", "HSE06 single point with band energies (6 atoms, 81 k-points, bands at 1 k-point): 13 s on 16 vCPUs (Intel Xeon).", "HSE06 single point, 5 runs (cell with vacuum): from 60 s (30 atoms, 3 k-points) to 3.5 min (48 atoms, 4 k-points) on 16 vCPUs (Intel Xeon), summing to 11 min.", "Together these used 11 vCPU-hours.", "These runs were for 5 cuts of its faces together."]}}